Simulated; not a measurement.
{"formula": "MgCu2Zn2", "space_group": "R-3m", "property": "optical response and colour of a metal", "method": {"name": "r²SCAN", "program": "dft", "known_error": "In our tests on 21 metals, its reflectance near 633 nm missed the measured one by 4 percentage points in the median, but by 19 to 28 in copper, TiN and AuAl₂, and in an earlier test by 38 in VN."}, "notes": ["The spectrum is that of independent particles, without local fields or spin–orbit coupling. The free electrons' damping isn't calculated, but taken as 0.1 eV. The transitions between bands are smeared by 0.1 eV, and their lifetimes, which would smooth peaks and dips, are left out.", "A reflectance is a flat surface's at normal incidence, and the colour is that of its mirror reflection in daylight. They and ε are means over polarisations. The film is free-standing and has that mean ε, and the sunlight is AM1.5G. The sphere is far smaller than the wavelength, and a value for a range is a mean over photon energy. The dip is the lowest clear local minimum from 390 to 750 nm, and its place is only rough.", "r²SCAN puts the filled d bands of Cu too high, so any transitions from them begin too low, in a true metal by some tenths of an eV.", "The lowest plasmon is taken as the first energy at which ε₁ rises through zero with an ε₂ under 2, or under 5 if that zero is sharp. The strongest peak of energy loss can lie far higher. Over 8 eV ε₁ often grazes zero, so the plasmon can be many eV wide, and another zero could have counted. Its energy hasn't been tested against measurement."], "structure": {"cell": {"a": 4.26, "c": 13.034}, "sites": [["Mg", "3a", 0, 0, 0], ["Cu", "6c", 0, 0, 0.4071], ["Zn", "6c", 0, 0, 0.2111]], "relaxed_in": "r²SCAN", "starting_structure": "a calculated one from the Alexandria database"}, "values": {"unscreened_plasma_energy_of_free_electrons_eV": 8.48, "least_unscreened_plasma_energy_over_polarisations_eV": 7.36, "polarisation_of_plasmon_and_onset": "across c", "lowest_plasmon_eV": 12.7, "interband_onset_eV": null, "reflectance_percent": {"450 nm": 61, "550 nm": 59, "633 nm": 53, "650 nm": 53}, "permittivity_at_633_nm": {"ε1": -1.1, "ε2": 16}, "dip_in_reflectance": {"wavelength_nm": 650, "reflectance_percent": 52}, "interband_ε2": {"0.5 eV": 21, "0.75 eV": 15, "1 eV": 9.6, "1.25 eV": 7.1, "1.5 eV": 6.8, "2 eV": 16, "3 eV": 16, "5 eV": 4.2}, "plasmonic_quality_−ε1/ε2_at_633_nm": 0.07, "colour_CIELAB": {"L*": 81, "a*": -2, "b*": -2, "C*": 3}, "sunlight_absorbed_by_an_opaque_piece_percent": 27, "daylight_through_a_10_nm_film_percent": 23, "width_of_hyperbolic_range_eV": 0.0, "absorption_of_a_small_sphere_in_water_um2_per_um3": {"400 to 700 nm": 15, "700 to 1350 nm": 4.1}, "mean_interband_ε2_from_800_to_2500_nm": 12}, "ground_state": {"method": "r²SCAN", "program": "dft", "energy_above_hull_meV_per_atom": 70, "magnetic_order": "none"}, "notes_on_the_results": {"notes": ["The free electrons' plasma energy is 8.48 eV (9.0 across c and 7.4 along c). The plasmon is given for light polarised across c, where the crystal conducts best. With the transitions between bands, the lowest plasmon lies at 12.70 eV, where that polarisation's ε₁ rises through zero and ε₂, with the free electrons' part, is 0.86.", "Up to 8 eV, the mean ε₂ of the transitions between bands has local peaks of 24 at 0.6 eV and 20 at 2.5 eV. For light polarised across c, the ε₂ of the transitions between bands is already over 1 at 0.3 eV, the lowest energy that is looked at, so no onset is given. A clear window, in which it stays under 1 just above the plasmon, is looked for only where the plasmon lies under 5 eV.", "At 633 nm, by axis, ε is −4.1 + 14i across c and 5.0 + 19i along c. Depending on the polarisation, it reflects 55% across c and 49% along c, a contrast of 6 points.", "Between 0.5 and 5 eV, a small sphere of it in water absorbs with its most prominent peak at 1.84 eV, where its cross-section for each volume is 16 μm² per μm³ and ε is −6.8 + 9.7i for the polarisation that absorbs most. By 5 eV that cross-section has risen further, to 120. The sphere's plasmon needs ε₁ near −3.5 and a small ε₂.", "From 1.78 eV to 2.43 eV, ε₁ is negative for one polarisation and positive for another. But to count as hyperbolic it has to be larger in size than ε₂ in both, and no such range is 0.05 eV wide. Within that stretch it comes nearest at 1.96 eV, where ε is −4.1 + 14i across c and 5.1 + 19i along c."]}, "run_times": {"this_property": ["r²SCAN single point with independent-particle optics (5 atoms, 800 k-points, 59 bands, k·p interpolation between the k-points): 38 s on 4 vCPUs (AMD EPYC)."]}}